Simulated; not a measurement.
{"reaction": "[InF₄(H₂O)₂]⁻ + F⁻ ⇌ [InF₅(H₂O)]²⁻ + H₂O", "what": "Binding of F⁻, to give In(III) with 5 × fluoride, at a net charge of −2", "ligand": {"name": "fluoride", "as_a_neutral_molecule": "HF", "SMILES_without_its_movable_protons,_and_with_its_donors_numbered": "[F-:1]"}, "about": "An equilibrium in water at 25 °C and infinite dilution, of the sort that decides what wet etches, cleans and polishes dissolve and keep in solution. A complex here has one central atom, and is given in its lowest form found, with whatever number of bound waters that has. Ions and ligands are crossed to fill series, so many of these species would really precipitate, polymerise or react further, or form too slowly to be seen, and none of that is considered.", "series": ["Binding of F⁻, to give M(III) with 5 × fluoride, at a net charge of −2", "Binding of L, with a charge of −1, to give In(III) with 5 × L, at a net charge of −2", "Binding of F⁻, to give In(III) with n × fluoride, at a net charge of +3 − n"], "method": {"solvent": "There are two models of the water, both inside a continuum. The fuller one gives each solute 12 explicit outer waters, beyond any that are bound to its centre. The other has no outer waters. The continuum has no hydrogen bonds, and hydrates small or highly charged ions too weakly, so without outer waters a reaction that neutralises charge is often too favourable by many powers of ten.", "structures": "The learned potential OrbMol-v2, with a cheap continuum and corrections from DFT, searched the number of bound waters, the donors, the protons' places, the shape and the conformation. The lowest forms were then relaxed in B3LYP-D4 by PySCF, in C-PCM water with SMD's radii, with def2-SVP on H to F, def2-TZVP on heavier atoms (less the main groups' f functions), and diffuse functions on N, chalcogens and halogens. They were ranked by their free energy in ωB97M-V, the main method, less 8 kJ/mol for each bound water, which is our estimate of its gain from outer waters. The lowest was given outer waters, as were any close second and any likely form with one or two more bound waters, which may last only among outer ones. The lowest of those was then taken, by that method and the potential's vibrations, or by DFT's own where those were in doubt. It's used in every method. The model with no outer waters uses the form from which that cluster was begun, which needn't be its own lowest. Except under its clusters, a species is described below as it is with no outer waters.", "outer_waters": "The learned potential searched about 250 arrangements of the outer waters on that form, and B3LYP-D4 relaxed the whole of the likeliest cluster in which the solute keeps its protons and ligands. Its vibrations are from one-sided differences of DFT's forces, less the potential's estimate of their anharmonic error. A solute X has the chemical potential of X(H₂O)₁₂, less that of (H₂O)₁₂ at a twelfth of the liquid's concentration. One minimum so stands for the liquid's many arrangements. Bound waters may come off as it relaxes, which leaves more than 12 outer ones, and those further ones are subtracted at water's own chemical potential. The solute's conformation isn't searched again among the waters, so it may keep an inner hydrogen bond that they would really open. A free ligand, or an ion with only water's ligands, usually has the mean of two or three independent searches. Any CCSD(T) value with outer waters is ωB97M-V's, plus what CCSD(T) changes in the reaction without them, in which each proton is for this counted as H₃O⁺ less H₂O. There is none if a species has another form among the waters.", "free_energies": "All methods share the terms for nuclear motion: a rigid rotor with B3LYP-D4's unscaled harmonic vibrations, from differences of its forces, with Grimme's free-rotor entropy for modes under about 100 cm⁻¹. Small imaginary wavenumbers, which waters' nearly free turns often give, count as real. The terms include the spin's multiplicity and the symmetry number, which for a complex and its clusters is that of its donors on the nearest ideal polyhedron, halved if it's chiral and its ligand isn't. A linear complex has the whole molecule's, if that is larger. Other forms, conformers and orbital degeneracy aren't counted. Solutes are at 1 mol/L, and water is the pure liquid.", "energies": "Final energies are single points by PySCF, in the def2-TZVPD basis with density fitting, in SMD's continuum of water at 25 °C, with SMD18's radii for Br and I and at least 2 Å for each metal. Elements past Kr have def2's scalar-relativistic core potentials, and there is no other relativity, no spin–orbit coupling and no counterpoise correction. The second continuum is C-PCM, with 1.2 times the van der Waals radii (1.32 Å for H, and at least 2.4 Å for metals) and no surface tensions. The values in a vacuum are on the same structures. There most ions with two or more negative charges don't bind their last electrons, which only the basis holds in. CCSD(T) is a composite estimate of its basis limit in a vacuum, with ωB97M-V's solvation energy added: Hartree–Fock in quadruple zeta, MP2's correlation extrapolated from triple and quadruple zeta (both by PySCF), and Psi4's DLPNO-CCSD(T) less its local MP2 in triple zeta, with its normal cut-offs, but for a tight one on pairs and looser ones on triples. The bases are jun-cc-pV(n+d)Z for H, B to F and Al to Cl, cc-pwCVnZ for the d block, and aug-cc-pwCVnZ less its highest diffuse shell for the heavier p block, with core potentials from Cu on. The d block's outer cores and the heavier p block's d shells are correlated, and other cores are frozen. On 14 small reactions of ours, the local approximation was 0.014 eV (0.6% of their mean size) from canonical CCSD(T) on average, and at most 0.04 eV (3%), and bound every complex a little too weakly.", "water": "With outer waters, a water molecule's chemical potential is the step from (H₂O)₁₂ to (H₂O)₁₃, by the means of about 16 searches of each. Without them, it's that of one molecule in the continuum, at 55.34 mol/L.", "properties": "Charges, spins and Wiberg's bond orders are of ωB97M-V's orbitals in SMD, in intrinsic atomic orbitals that are built on the free atoms' Hartree–Fock orbitals. The frontier levels are that calculation's too, where the lowest empty one is often a diffuse state, and the dipole is about the centre of mass.", "tests": "Of 464 species that were searched again with twice the starts, 13 came out over 14 kJ/mol lower with outer waters, which is 2.5 powers of ten in a constant, and 13 as much higher. The largest fall was 25 kJ/mol. Of 925 searches of outer waters on ions that had several, 1 ended over 25 kJ/mol above their middle one, or the lower of two. Such a stray is left out, but wouldn't be noticed in a complex with a ligand, which nearly always has only one. In 189 reactions with no outer waters, ωB97M-V/def2-QZVPPD was 2.9 kJ/mol from the main method on average (4.2% of their free energies' mean size). In 189 reactions with no outer waters, ωB97M-V by Psi4 was 0.9 kJ/mol from the main method on average (1.3% of their free energies' mean size).", "runs": "The runs below include those on rival forms, whose warnings needn't apply to the forms that are used."}, "results": [{"model": "with 12 outer waters", "equation": "[InF₄(H₂O)₂]⁻ + F⁻ ⇌ [InF₅(H₂O)]²⁻ + H₂O", "known_error": "Against 553 binding constants that were measured, or follow from measured constants, ωB97M-V's values with 12 outer waters were 2.5 powers of ten off on average (50% of their mean size), with a mean error of +1.8. The other methods' average misses were: PBE0-D3(BJ) 3.3, r²SCAN-D4 2.9, CCSD(T) 2.5 (on 131). Between like-charged cases that differ only in the ion or the ligand, the 2741 changes were off by 67% of their measured mean size, and 92% of the 1754 of a power of ten or more had the right sign. Within one oxidation state, the 2708 changes were off by 67% of their measured mean size, and 92% of the 1736 of a power of ten or more had the right sign. The check of ωB97M-V, whose marks were 2 powers of ten, 50% and 85%, was missed. For the 270 with a ligand that we class, like this one, as binding by one donor, the mean error was +0.3, with a standard deviation of 1.9. For the 12 with this case's charges, the mean error was −0.8, with a standard deviation of 2.0. For the 17 with this ion, the mean error was +0.4, with a standard deviation of 2.4. For the 44 with this ligand, the mean error was +0.1, with a standard deviation of 1.5.", "scatter": "Independent searches of one solute's outer waters scatter by about 6 kJ/mol, which here is a standard deviation of about 1.5 in the value.", "log₁₀ K of binding": {"ωB97M-V": -0.3, "PBE0-D3(BJ)": -0.8, "r²SCAN-D4": -1.4, "CCSD(T)": 0.6}, "agreement": "The 4 methods differ in sign, and span 2.0. They share the structures and the model of the water, whose errors aren't in that spread."}, {"model": "with no outer waters", "equation": "[InF₄(H₂O)₂]⁻ + F⁻ ⇌ [InF₅(H₂O)]²⁻ + H₂O", "known_error": "Against 553 binding constants that were measured, or follow from measured constants, ωB97M-V's values with no outer waters were 9.3 powers of ten off on average (185% of their mean size), with a mean error of +9.3. The other methods' average misses were: PBE0-D3(BJ) 10.0, r²SCAN-D4 10.1, LC-ωPBE-D3(BJ) 10.4, CCSD(T) 9.1 (on 188). Between like-charged cases that differ only in the ion or the ligand, the 2741 changes were off by 121% of their measured mean size, and 93% of the 1754 of a power of ten or more had the right sign. Within one oxidation state, the 2708 changes were off by 120% of their measured mean size, and 93% of the 1736 of a power of ten or more had the right sign. The check of ωB97M-V, whose marks were 2 powers of ten, 50% and 85%, was missed. For the 270 with a ligand that we class, like this one, as binding by one donor, the mean error was +6.9, with a standard deviation of 5.1. For the 12 with this case's charges, the mean error was +3.5, with a standard deviation of 5.4. For the 17 with this ion, the mean error was +11.2, with a standard deviation of 5.1. For the 44 with this ligand, the mean error was +14.4, with a standard deviation of 3.7.", "log₁₀ K of binding": {"ωB97M-V": 10.6, "PBE0-D3(BJ)": 10.4, "r²SCAN-D4": 11.4, "LC-ωPBE-D3(BJ)": 10.1, "CCSD(T)": 11.5}, "agreement": "The 5 methods agree in sign, and span 1.4, or 13% of ωB97M-V's value. They share the structures and the model of the water, whose errors aren't in that spread.", "in_another_continuum": {"ωB97M-V in C-PCM": 10.7}}], "free_energy's_parts_kJ_per_mol": {"ωB97M-V energy in a vacuum": 133.4, "ωB97M-V SMD solvation": -195.5, "B3LYP-D4 nuclear motion, with spin and symmetry": 1.5, "total with no outer waters": -60.6, "ωB97M-V change to the model with outer waters": 62.3, "total with 12 outer waters": 1.6}, "species": [{"species": "[InF₄(H₂O)₂]⁻", "spin": "singlet", "coordination_number": 6, "shape": "octahedral", "opposite_each_other": ["F and F", "F and H₂O", "F and H₂O"], "bonds_to_the_centre": [{"donor": "F", "B3LYP-D4_lengths_Å": [2.068, 2.069, 2.073, 2.074], "ωB97M-V_bond_orders": [0.41, 0.41, 0.42, 0.42]}, {"donor": "H₂O", "B3LYP-D4_lengths_Å": [2.323, 2.324], "ωB97M-V_bond_orders": [0.23, 0.23]}], "ωB97M-V_charges_e": {"In": 1.67, "F, on average": -0.74, "H₂O, on average": 0.14}, "most_positive_proton": {"on": "O", "ωB97M-V_charge_e": 0.433, "B3LYP-D4_bond_length_Å": 0.972}, "ωB97M-V_levels_eV": {"highest filled": -11.618, "lowest empty": 0.287}, "ωB97M-V_dipole_D": 15.51, "ωB97M-V_SMD_solvation_energy_kJ_per_mol": -397.0, "CCSD_T1_diagnostic": 0.0147, "B3LYP-D4_zero_point_energy_kJ_per_mol": 142.2, "symmetry_number": 2, "searched": {"relaxations by the learned potential": 352, "constitutions ranked by DFT": 12, "forms that DFT began to relax": 12}, "other_forms": [{"form": "[InF₄(H₂O)]⁻", "spin": "singlet", "shape": "trigonal bipyramidal", "donors": {"F": 4, "H₂O": 1}, "free_energy_above_it_with_no_outer_waters_kJ_per_mol": {"ωB97M-V": 10.4, "PBE0-D3(BJ)": 4.6, "r²SCAN-D4": 13.9, "LC-ωPBE-D3(BJ)": 4.9}}], "forms_compared_with_outer_waters": {"about": "Each is from its own search, and as DFT left it. Their free energies are by ωB97M-V and the learned potential's vibrations, and are unsure by about 10 kJ/mol. ", "forms": [{"form": "[InF₄(H₂O)₂]⁻", "spin": "singlet", "shape": "octahedral", "donors": {"F": 4, "H₂O": 2}, "free_energy_kJ_per_mol": 0}, {"form": "[InF₄(H₂O)₃]⁻", "spin": "singlet", "shape": "pentagonal bipyramidal", "donors": {"F": 4, "H₂O": 3}, "free_energy_kJ_per_mol": 50}]}, "its_clusters_with_outer_waters": [{"hydrogen_bonds_given_to_the_outer_waters": 4, "hydrogen_bonds_taken_from_them": 7, "ωB97M-V_charge_on_them_e": -0.06, "B3LYP-D4_bonds_to_the_centre_Å": {"F": [2.081, 2.104, 2.117, 2.12], "H₂O": [2.221, 2.223]}, "ωB97M-V_chemical_potential_less_that_with_no_outer_waters_kJ_per_mol": -53.0}]}, {"species": "F⁻", "spin": "singlet", "ωB97M-V_most_negative_donor's_charge_e": -1.0, "ωB97M-V_levels_eV": {"highest filled": -10.196, "lowest empty": 3.901}, "ωB97M-V_dipole_D": 0.0, "ωB97M-V_SMD_solvation_energy_kJ_per_mol": -358.7, "CCSD_T1_diagnostic": 0.0207, "B3LYP-D4_zero_point_energy_kJ_per_mol": 0.0, "symmetry_number": 1, "its_clusters_with_outer_waters": [{"hydrogen_bonds_given_to_the_outer_waters": 0, "hydrogen_bonds_taken_from_them": 5, "ωB97M-V_charge_on_them_e": -0.36, "ωB97M-V_chemical_potential_less_that_with_no_outer_waters_kJ_per_mol": -73.5}, {"hydrogen_bonds_given_to_the_outer_waters": 0, "hydrogen_bonds_taken_from_them": 4, "ωB97M-V_charge_on_them_e": -0.35, "ωB97M-V_chemical_potential_less_that_with_no_outer_waters_kJ_per_mol": -68.4}, {"hydrogen_bonds_given_to_the_outer_waters": 0, "hydrogen_bonds_taken_from_them": 4, "ωB97M-V_charge_on_them_e": -0.33, "ωB97M-V_chemical_potential_less_that_with_no_outer_waters_kJ_per_mol": -70.5}]}, {"species": "[InF₅(H₂O)]²⁻", "spin": "singlet", "coordination_number": 6, "shape": "octahedral", "opposite_each_other": ["F and F", "F and F", "F and H₂O"], "bonds_to_the_centre": [{"donor": "F", "B3LYP-D4_lengths_Å": [2.093, 2.094, 2.096, 2.096, 2.098], "ωB97M-V_bond_orders": [0.4, 0.39, 0.39, 0.39, 0.39]}, {"donor": "H₂O", "B3LYP-D4_lengths_Å": [2.366], "ωB97M-V_bond_orders": [0.21]}], "ωB97M-V_charges_e": {"In": 1.64, "F, on average": -0.75, "H₂O": 0.13}, "most_positive_proton": {"on": "O", "ωB97M-V_charge_e": 0.43, "B3LYP-D4_bond_length_Å": 0.972}, "ωB97M-V_levels_eV": {"highest filled": -11.161, "lowest empty": 0.462}, "ωB97M-V_dipole_D": 9.02, "ωB97M-V_SMD_solvation_energy_kJ_per_mol": -920.4, "CCSD_T1_diagnostic": 0.0153, "B3LYP-D4_zero_point_energy_kJ_per_mol": 82.3, "symmetry_number": 4, "searched": {"relaxations by the learned potential": 352, "constitutions ranked by DFT": 7, "forms that DFT began to relax": 7}, "other_forms": [{"form": "[InF₅]²⁻", "spin": "singlet", "shape": "trigonal bipyramidal", "donors": {"F": 5}, "free_energy_above_it_with_no_outer_waters_kJ_per_mol": {"ωB97M-V": 5.2, "PBE0-D3(BJ)": -1.3, "r²SCAN-D4": 7.9, "LC-ωPBE-D3(BJ)": -1.1}}], "B3LYP-D4_harmonic_wavenumbers_cm⁻¹": "48 91 98 110 143 151 159 167 168 192 239 347 400 429 433 441 450 543 1579 3744 3820", "B3LYP-D4_atoms_Å": "In 0.000 0.000 0.000; F 0.518 0.415 1.990; F 1.561 -1.396 -0.104; F -1.764 1.102 0.243; F 1.114 1.592 -0.779; F -0.666 -0.644 -1.880; O -1.276 -1.798 0.858; H -0.746 -2.611 0.917; H -1.583 -1.633 1.765", "its_clusters_with_outer_waters": [{"hydrogen_bonds_given_to_the_outer_waters": 2, "hydrogen_bonds_taken_from_them": 9, "ωB97M-V_charge_on_them_e": -0.39, "B3LYP-D4_bonds_to_the_centre_Å": {"F": [2.086, 2.112, 2.113, 2.118, 2.123], "H₂O": [2.221]}, "ωB97M-V_chemical_potential_less_that_with_no_outer_waters_kJ_per_mol": -70.5}], "the_first_cluster's_B3LYP-D4_atoms_Å": "In 0.000 0.000 0.000; F 0.690 0.428 1.961; F 1.796 -1.027 -0.425; F -1.742 1.102 0.320; F 0.944 1.758 -0.711; F -0.681 -0.552 -1.922; O -0.965 -1.835 0.797; H -0.327 -2.501 1.174; H -1.614 -1.662 1.534; O -2.655 -1.369 2.843; H -2.140 -0.678 3.339; H -2.758 -2.118 3.450; O 0.782 -3.557 1.915; H 0.407 -4.145 2.588; H 1.333 -2.885 2.405; O 0.012 0.551 -6.180; H -0.081 -0.233 -6.741; H 0.426 0.214 -5.345; O 1.163 -0.351 -3.870; H 1.787 0.319 -3.507; H 0.476 -0.438 -3.170; O 2.192 -1.545 3.022; H 2.968 -1.496 2.419; H 1.622 -0.806 2.707; O -4.125 0.057 0.887; H -3.275 0.477 0.614; H -3.840 -0.526 1.617; O 0.443 4.028 0.605; H 0.646 3.201 0.108; H 1.174 4.626 0.394; O 2.777 1.539 -2.605; H 2.119 1.680 -1.880; H 2.830 2.388 -3.068; O 1.623 -3.677 -0.771; H 1.751 -2.702 -0.734; H 1.341 -3.881 0.143; O 4.048 -1.205 0.965; H 3.250 -1.116 0.389; H 4.490 -2.010 0.655; O -1.133 0.610 3.872; H -0.688 0.425 4.712; H -0.419 0.579 3.188; O -0.692 -3.261 -2.338; H 0.092 -3.514 -1.802; H -0.751 -2.291 -2.205"}], "run_times": ["a search by a learned potential (OrbMol-v2, with a cheap continuum), with single points by B3LYP-D4 in C-PCM water in PySCF, 3 runs (3 to 11 atoms): 18 to 102 s each on 8 vCPUs (AMD EPYC).", "relaxation of the likeliest forms by B3LYP-D4 in C-PCM water, in PySCF, 3 runs (11 to 14 atoms): 209 to 413 s each on 8 vCPUs (Intel Xeon).", "a search by a learned potential (OrbMol-v2, with a cheap continuum), with single points and forces by B3LYP-D4 in C-PCM water in PySCF, 2 runs (12 to 14 atoms): 119 to 124 s each on 8 vCPUs (AMD EPYC).", "relaxation of the likeliest forms by B3LYP-D4 in C-PCM water, in PySCF, 2 runs (3 to 9 atoms): 17 to 136 s each on 4 vCPUs (AMD EPYC).", "vibrations by B3LYP-D4 in C-PCM water, in PySCF, 5 runs (3 to 11 atoms): 5 to 287 s each on 4 vCPUs (AMD EPYC).", "def2-TZVPD single points in PySCF, in four functionals in SMD water, and in ωB97M-V also in C-PCM and a vacuum, 8 runs (1 to 11 atoms): 8 to 208 s each on 4 vCPUs (AMD EPYC).", "a search for forms with more bound waters by a learned potential (OrbMol-v2, with a cheap continuum), with single points by B3LYP-D4 in C-PCM water in PySCF, 2 runs (12 to 14 atoms): 29 to 35 s each on 8 vCPUs (AMD EPYC).", "a search of outer waters by a learned potential (OrbMol-v2, with a cheap continuum), 6 runs (37 to 50 atoms): 409 to 1,012 s each on 32 vCPUs (AMD EPYC, Intel Xeon).", "relaxation with outer waters by B3LYP-D4 in C-PCM water, in PySCF, 6 runs (37 to 50 atoms): 219 to 1,457 s each on 16 vCPUs (AMD EPYC).", "def2-TZVPD single points in PySCF, in three functionals in SMD water, 3 runs (45 to 50 atoms): 712 to 1,011 s each on 16 vCPUs (AMD EPYC, Intel Xeon).", "vibrations with outer waters by B3LYP-D4 in C-PCM water, in PySCF, 7 runs (37 to 47 atoms): 590 to 1,373 s each on 32 vCPUs (AMD EPYC).", "single point by B3LYP-D4 in C-PCM water, in PySCF (1 atoms): 10 s on 4 vCPUs (AMD EPYC).", "def2-TZVPD single points in PySCF, in three functionals in SMD water, 3 runs (37 atoms): 510 to 528 s each on 8 vCPUs (AMD EPYC)."]}